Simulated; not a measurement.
{"formula": "Mg2VO3(PO4)", "space_group": "Cm", "property": "band gap under pressure", "method": {"name": "r²SCAN, from cells of slightly less and more volume with the shape and atoms relaxed, at 0 K", "program": "dft", "known_error": "In our tests of r²SCAN on nine mostly stiff crystals without moments, the gap's dE/d ln V was on average 1.0 eV from the measured one and its dE/dP 7 meV per GPa, though a soft crystal's error per GPa can be many times that."}, "notes": ["The remaining notes are on the crystal's structure and ground state.", "In our tests on thirteen oxides of pentavalent V, the gap in r²SCAN was from 13% narrower than the measured one to 30% wider, and more often wider."], "caution": "Some of these results are doubtful; see the notes after them.", "values": {"gap_slope_with_pressure_meV_per_GPa": 8.7, "gap_slope_with_log_volume_eV": -0.96, "least_direct_gap_slope_with_log_volume_eV": null, "hydrostatic_bulk_modulus_GPa": 111}, "structure": {"cell": {"a": 6.391, "b": 8.445, "c": 4.736, "beta": 103.15}, "sites": [["Mg", "4b", 0, 0.1893, 0], ["V", "2a", 0.2606, 0, 0.5975], ["P", "2a", 0.7276, 0, 0.4051], ["O", "2a", 0.1166, 0, 0.2489], ["O", "2a", 0.5243, 0, 0.5332], ["O", "2a", 0.9124, 0, 0.6813], ["O", "4b", 0.227, 0.3504, 0.2229], ["O", "4b", 0.2613, 0.169, 0.7904]], "relaxed_in": "r²SCAN", "starting_structure": "a calculated one from the Open Quantum Materials Database"}, "ground_state": {"method": "r²SCAN", "program": "dft", "energy_above_hull_meV_per_atom": 8, "band_gap_eV": 3.39, "magnetic_order": "none"}, "notes_on_the_results": {"notes": ["With 2% less and more volume (steps of 0.02 in ln V), and the shape and atoms relaxed, the pressure changes by +2.37 and −2.06 GPa, which is a bulk modulus of 111 GPa. Each 1% of volume changes a by 0.48%, b by 0.35% and c by 0.23%, and the angles too.", "The r²SCAN gap changes by +22 meV when squeezed and by −17 meV when stretched, so dE/d ln V is −0.96 eV and dE/dP is 8.7 meV per GPa.", "The least direct gap changes by +6 meV when squeezed and by +6 meV when stretched. Those make no single slope. The squeezed side alone gives a dE/d ln V of −0.28 eV and the stretched side 0.28, and neither counts as a result.", "A slope of under 1 eV in the volume is within the method's error, so even its sign is unsure."]}, "run_times": {"this_property": ["r²SCAN relaxation in a fixed cell, 9 runs (11 atoms, 324 k-points): from 11 s (2 steps) to 26 s (7 steps) on 16 vCPUs (AMD EPYC), summing to 2.9 min.", "r²SCAN single point with band energies, 3 runs (11 atoms, 80 k-points): from 14 s (bands at 69 k-points) to 16 s (bands at 70 k-points) on 4 vCPUs (AMD EPYC), summing to 45 s.", "Together these used 49 vCPU-minutes."]}}